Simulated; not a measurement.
{"formula": "AuSn", "space_group": "I4/mmm", "property": "orbital make-up of the electronic states", "method": {"name": "r²SCAN, with Löwdin's projections of the states", "program": "our DFT code", "known_error": "In our tests on 61 crystals, our DFT code and VASP agreed within 0.05 eV on a centre and 1 point on a share nine times in ten, but another choice of orbitals often changes a share by 10 to 60% of itself, and typically moves a centre by 0.1 eV, or by 0.3 for an early metal's d and 0.7 for a metal's p."}, "notes": ["Our DFT code projects the states on free atoms' orbitals, made orthogonal by Löwdin's method, and our own script averages over energy, so counts and shares are approximate.", "A shell's centre is the mean energy of the middle 80% of its filled states, over all its element's atoms, and its marks are the means around their 10% and 90% points. Its count includes its share of the bonds, so a formally empty shell has one too.", "Energies are from the Fermi level, and states are counted down to −12 eV, or −17 for Sn 5s and Sn 5p. A shell may have gaps between its marks, so its centre is a mean and needn't be a level. Weight in a distant band can pull a mark far out, and the centre too.", "Densities of states are of both spins, and are converged to about 5%, except beside narrow peaks and in dips. Those at the Fermi level are averaged over about 0.1 eV, so beside a steep edge they take in its tail.", "The rest of the states lies in shells that aren't named, such as most elements' outer s, or in no orbital, as between the atoms. Most metals' empty p shells aren't projected on, so their neighbours' counts and shares take in part of that weight.", "These states are calculated without spin–orbit coupling, which would split Au 5d and Sn 5p."], "structure": {"cell": {"a": 8.174, "c": 5.624}, "sites": [["Au", "8i", 0.2415, 0, 0], ["Sn", "8j", 0.2239, 0.5, 0]], "relaxed_in": "r²SCAN", "starting_structure": "a calculated one from the Alexandria database"}, "values": {"filled_shells": {"Au 5d": {"electrons_per_atom": 9.6, "centre_eV": -4.79, "lower_mark_eV": -6.0, "upper_mark_eV": -3.4}, "Sn 5s": {"electrons_per_atom": 1.7, "centre_eV": -6.95, "lower_mark_eV": -9.7, "upper_mark_eV": -1.8}, "Sn 5p": {"electrons_per_atom": 2.5, "centre_eV": -3.42, "lower_mark_eV": -7.4, "upper_mark_eV": -0.5}}, "states_at_the_fermi_level_per_eV_per_atom": 0.45, "mean_states_per_eV_per_atom_in_ranges_from_the_fermi_level": {"−1.5 to 0 eV": 0.38, "−0.3 to 0 eV": 0.45, "0 to 0.3 eV": 0.45, "0 to 1.5 eV": 0.43}, "shares_at_the_fermi_level_percent": {"Sn 5p": 63, "Au 5d": 10, "Sn 5s": 8, "the rest": 19}, "states_at_the_fermi_level_per_eV_per_atom_of_its_element": {"Au 5d": 0.091, "Sn 5s": 0.076, "Sn 5p": 0.57}}, "ground_state": {"method": "r²SCAN", "program": "our DFT code", "energy_above_hull_meV_per_atom": 93, "magnetic_order": "none"}, "notes_on_the_results": {"notes": ["Within 1.5 eV of the Fermi level the density of states, per eV and atom and averaged over about 0.1 eV, is highest (0.46) at +0.10 eV. Within 1.5 eV of the Fermi level it is lowest (0.33) at −1.35 eV.", "The remaining notes are on the crystal's structure and ground state.", "The crystal's relaxation began in space group I4/m with 8 atoms in the primitive cell, and ended within 0.03 Å of the higher symmetry of space group I4/mmm.", "The crystal lies 93 meV per atom above another structure of this formula, a measured one (COD 1510301) in space group P6_3/mmc."]}, "run_times": {"this_property": ["Our DFT code, r²SCAN single point with density of states (8 atoms, 8×8×8 k-mesh, 14×14×14 k-mesh for the density of states): 32 s on 16 vCPUs (AMD EPYC)."]}}